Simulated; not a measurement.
{"formula": "CsKEu2Sb2", "space_group": "P4mm", "property": "effective masses", "method": {"name": "r²SCAN+rVV10 without spin–orbit coupling or phonons, as the bare bands' conductivity masses, averaged over each edge's carriers at 300 K", "program": "The DFT code and BoltzTraP2 26.3.1", "known_error": "We have no test on magnets or on bands as narrow as its holes', whose masses depend strongly on the functional, and whose real carriers often hop as small polarons."}, "notes": ["A carrier's mass is the harmonic mean over directions.", "The distance to the next band is the least at one k-point, among the states within 0.1 eV of the edge.", "A density-of-states mass is that of one band with both spins which would hold as many carriers.", "The moments are held in their order, which a real crystal may have lost at 300 K. Another order, even of nearly the same energy, can halve or double a heavy mass.", "Values are capped at 50 mₑ. A heavier mass is only rough, and the interpolation's noise can make it far too light.", "r²SCAN+rVV10 puts europium's filled 4f states too high, so the holes here may be theirs where a real crystal's aren't.", "Coordinates of k are in the reciprocal axes of the conventional cell.", "The remaining notes are on the crystal's structure and ground state.", "r²SCAN can make the volume of a compound of divalent Eu 5% too small.", "r²SCAN puts europium's filled 4f states too high, so the real gap may be much wider than r²SCAN's.", "With spin–orbit coupling a gap in r²SCAN+rVV10 is usually too narrow, so it needn't be nearer the real one than the gap without.", "r²SCAN+rVV10 can choose the wrong magnetic order, or give one to a crystal that really has none."], "caution": "Some of these results are doubtful; see the notes after them.", "values": {"electron_mass_mₑ": 0.76, "electron_masses_by_direction_mₑ": {"in the ab plane": 0.78, "along c": 0.71}, "electron_density_of_states_mass_mₑ": 0.43, "effective_density_of_conduction_states_at_300_K_per_cm3": 7.2e+18, "conduction_bottom_at": "M", "distance_to_the_next_conduction_band_of_its_spin_eV": 0.4, "distance_to_the_conduction_bottom_of_the_other_spin_eV": 0.54, "hole_mass_mₑ": "over 50", "hole_masses_by_direction_mₑ": {"in the ab plane": 35, "along c": "over 50"}, "hole_density_of_states_mass_mₑ": 37, "effective_density_of_valence_states_at_300_K_per_cm3": 5.6e+21, "valence_top_at": "near k = (0.29, 0.29, 0.47)", "distance_to_the_next_valence_band_of_its_spin_eV": 0.0, "distance_to_the_valence_top_of_the_other_spin_eV": 1.06}, "structure": {"cell": {"a": 5.492, "c": 8.601}, "sites": [["Cs", "1a", 0, 0, 0], ["K", "1b", 0.5, 0.5, 0.2618], ["Eu", "2c", 0.5, 0, 0.6328], ["Sb", "1a", 0, 0, 0.4321], ["Sb", "1b", 0.5, 0.5, 0.8379]], "relaxed_in": "r²SCAN+rVV10", "starting_structure": "a calculated one from the Open Quantum Materials Database"}, "ground_state": {"method": "r²SCAN+rVV10", "program": "dft", "energy_above_hull_meV_per_atom": 45, "magnetic_order": "ferromagnetic", "kind_of_order_is_decided_in_this_method": false}, "notes_on_the_results": {"notes": ["Spin–orbit coupling, which is left out, takes much of r²SCAN+rVV10's gap, so the real masses may be far from these, and even several times lighter.", "The valence band comes within 0.02 eV of its top at M too.", "Holes, whose edge lies at a point near k = (0.29, 0.29, 0.47): 34.7 mₑ in the ab plane and 440 along c, with a harmonic mean of 50. Their band comes within 0.02 eV of that edge at M, where the gap counts as direct. Their density-of-states mass, that of one band with both spins which would hold as many carriers as all their valleys do, is 36.9 mₑ. At the edge's own wavevector, the next band of its spin lies 0.03 eV lower. Among the states within 0.1 eV of the edge, that vertical distance falls to zero. The other spin's edge lies about 1.06 eV lower.", "The gap of these bands, 0.11 eV, is well under HSE06's, 1.29, so their edges may be other states than the real ones, or have other shapes.", "The remaining notes are on the crystal's structure and ground state.", "The magnetic order is undecided, since the lowest states are too close to rank with confidence.", "The gap depends on the order: in r²SCAN+rVV10 and on the same k-points, another state, with opposed spins and no net moment, has a gap that is 0.11 eV wider."]}, "run_times": {"this_property": ["r²SCAN+rVV10 single point with band energies, 5 runs (6 atoms, 256 k-points, spin-polarised): from 19 s (bands at 30 k-points) to 90 s (bands at 320 k-points) on 16 vCPUs, summing to 3.9 min.", "r²SCAN+rVV10 single point with band energies (6 atoms, 256 k-points, bands at 1 k-point, spin-polarised): 40 s on 4 vCPUs (Intel Xeon).", "BoltzTraP2, band interpolation and Boltzmann transport (6 atoms, 16 bands, 180 irreducible k-points): 6 s on 4 vCPUs (AMD EPYC).", "Together these used 65 vCPU-minutes."]}}